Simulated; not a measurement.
{"formula": "Na2TmSbS4", "space_group": "P2/m", "property": "band gap", "method": {"name": "HSE06, without phonons or spin–orbit coupling, but for the values that name the coupling", "program": "our DFT code", "known_error": "In our tests on six semiconductors with 4f electrons in the core, HSE06's gap was narrower than the measured one, mostly an edge of absorption, by 0.35 eV on average and by up to 0.6."}, "notes": ["Real 4f levels can lie within the gap, and absorb light below it.", "Coordinates of k are in the reciprocal axes of the conventional cell.", "The remaining notes are on the crystal's structure and ground state.", "Tm is calculated as trivalent, with its 4f electrons held in the core, so their moment and levels are left out. Its PAW file is pslibrary's, regenerated with an added f projector that was set by agreement with VASP.", "Tm's empty 4f level may really lie below the conduction band, and narrow the gap.", "The ground state's values with spin–orbit coupling are our DFT code's without it, plus the changes that VASP finds in r²SCAN, since our DFT code can't add it with our PAW files that hold 4f electrons in the core."], "structure": {"cell": {"a": 6.873, "b": 3.935, "c": 6.996, "beta": 108.88}, "sites": [["Na", "1a", 0, 0, 0], ["Na", "1e", 0.5, 0.5, 0], ["Tm", "1f", 0, 0.5, 0.5], ["Sb", "1g", 0.5, 0, 0.5], ["S", "2m", 0.238, 0, 0.7255], ["S", "2n", 0.251, 0.5, 0.2705]], "relaxed_in": "r²SCAN", "starting_structure": "a calculated one from the Alexandria database"}, "values": {"band_gap_eV": 2.12, "gap_type": "indirect", "valence_top_at": "zone-boundary point k = (0, 0.5, 0)", "conduction_bottom_at": "zone-boundary point k = (0, 0, 0.5)", "least_direct_gap_eV": 2.28, "least_direct_gap_at": "zone-boundary point k = (0.5, 0, 0)", "band_gap_with_spin_orbit_eV": 2.07, "least_direct_gap_with_spin_orbit_eV": 2.23}, "ground_state": {"method": "r²SCAN", "program": "our DFT code", "energy_above_hull_meV_per_atom": 29, "band_gap_eV": 1.8, "band_gap_with_spin_orbit_eV": 1.75, "magnetic_order_without_4f_moments": "none"}, "repeats": [{"of": "relaxation and ground state", "report": ["VASP relaxed Na₂TmSbS₄ again in r²SCAN, from our DFT code's structure but with its own starting spins, with VASP's own PAW files and energies of the elements. Our DFT code's values are in brackets.", "It has space group P2/m, with a = 6.869 Å (6.873 Å), b = 3.932 Å (3.935 Å), c = 6.984 Å (6.996 Å), β = 108.91° (108.88°), and no atom shifted by more than 0.005 Å within the cell.", "Formation energy: −1.457 eV per atom (−1.453).", "Volume: 22.31 Å³ per atom (22.38).", "Gap in HSE06: 2.13 eV (2.12).", "Gap in r²SCAN: 1.81 eV (1.80).", "For the gap, VASP ran HSE06 on a coarse k-mesh. Its gap is corrected by the change in our DFT code's from that mesh to the ground state's, which is under 0.01 eV.", "VASP holds the 4f electrons of Tm in the core too. The f projector that our DFT code uses there was set by agreement with VASP, so this repeat isn't wholly independent."], "run_times": {"this_calculation": ["The learned potential PET-OMat, finite-difference Hessian to precondition DFT's relaxation (8 atoms): 12 s on 4 vCPUs (AMD EPYC).", "Our DFT code, HSE06 single point with band energies (8 atoms, 18 k-points, bands at 3 k-points): 20 s on 16 vCPUs (Intel Xeon)."]}}], "notes_on_the_results": {"notes": ["The gap with spin–orbit coupling is HSE06's, less the 0.05 eV that the coupling takes from the gap in VASP's r²SCAN on this structure. That is only an estimate. The least direct gap with it is estimated in the same way. The coupling can't be added in our DFT code, since our PAW files with 4f electrons in the core are only scalar-relativistic."]}, "run_times": {"this_property": ["Our DFT code, HSE06 single point with band energies (8 atoms, 54 k-points, bands at 9 k-points): 78 s on 16 vCPUs (Intel Xeon)."]}}